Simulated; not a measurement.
{"formula": "Zr5Co2Au2", "space_group": "Cmce", "property": "electric field gradients and quadrupole couplings", "method": {"name": "r²SCAN", "program": "dft", "known_error": "These runs use's own PAW data, which differ from the ground state's."}, "notes": ["The gradients are for atoms at rest. Vzz is the tensor's principal value of largest size. A coupling is the size of eQVzz/h, for the isotope's tabulated quadrupole moment Q (Stone, IAEA, INDC(NDS)-0833, 2021). A site's number counts its element's sites in the structure's order.", "Spin–orbit coupling is left out, which can move the gradients at and beside Au. In our tests it moved some heavy elements' by next to nothing, and Bi's in Bi₂Se₃ by over half.", "The remaining notes are on the crystal's structure and ground state.", "r²SCAN puts the magnetic metals Cr, Fe and Co too low in energy beside many of their compounds, so one that has been made can seem unstable, most of all where that element is among its competing phases."], "caution": "Some of these results are doubtful; see the notes after them.", "values": {"sites": {"Zr1": {"Vzz_1e21_V_per_m2": -8.74, "asymmetry": 0.16, "isotope": "91Zr", "quadrupole_coupling_size_MHz": 37.2, "highest_NQR_line_MHz": 11.1}, "Zr2": {"Vzz_1e21_V_per_m2": 3.63, "asymmetry": 0.57, "isotope": "91Zr", "quadrupole_coupling_size_MHz": 15.5, "highest_NQR_line_MHz": 4.39}, "Co": {"Vzz_1e21_V_per_m2": 4.09, "asymmetry": 0.14, "isotope": "59Co", "quadrupole_coupling_size_MHz": 41.5, "highest_NQR_line_MHz": 8.88}, "Au": {"Vzz_1e21_V_per_m2": -22.1, "asymmetry": 0.29, "Vzz_axis": "along a", "isotope": "197Au", "quadrupole_coupling_size_MHz": 292, "highest_NQR_line_MHz": 148}}}, "structure": {"cell": {"a": 14.953, "b": 6.501, "c": 7.081}, "sites": [["Zr", "4a", 0, 0, 0], ["Zr", "16g", 0.1244, 0.1708, 0.3233], ["Co", "8f", 0, 0.1269, 0.6381], ["Au", "8d", 0.2163, 0, 0]], "relaxed_in": "r²SCAN", "starting_structure": "a calculated one from the Alexandria database"}, "ground_state": {"method": "r²SCAN", "program": "dft", "energy_above_hull_meV_per_atom": 96, "magnetic_order": "none"}, "notes_on_the_results": {"notes": ["By Löwdin's projections in the DFT code, Au's d orbitals hold 9.53 electrons, and dxy + dx²−y² − (dxz + dyz)/2 − dz² is +0.04, with z along the axis of Vzz. These counts move charge from anions to cations, so they compare only between sites with like neighbours, and to about 0.03 electron. A positive imbalance makes Vzz more positive, but uneven p orbitals, which aren't counted, often outweigh it.", "The gradient at Au is less sure than the known error says. Those of linear gold(I) were 11 to 38% too small, and those of square-planar gold(III) up to 1.9 mm/s off, most of all where the measured one is near zero.", "At Zr1, Zr2 and Co, a coarser mesh of k-points may change the gradient by up to a quarter, or by 0.04 × 10²¹ V/m² where it is small."]}, "run_times": {"this_property": ["r²SCAN single point with electric field gradients (18 atoms, 640 k-points): 2.4 min on 4 vCPUs (Intel Xeon).", "r²SCAN single point with electric field gradients on a coarser k-mesh as a check (18 atoms, 300 k-points): 2.5 min on 4 vCPUs (Intel Xeon).", "r²SCAN single point (18 atoms, 300 k-points): 15 s on 16 vCPUs (AMD EPYC).", "Together these used 24 vCPU-minutes."]}}